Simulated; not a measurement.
{"formula": "MnInF5", "space_group": "Immm", "property": "magnetic ordering temperature, exchange couplings and magnons", "method": {"name": "r²SCAN+U (U = 1.7 eV on Mn) fit to collinear orders' energies, with a classical Monte Carlo", "program": "The DFT code and UppASD 6.0.2", "known_error": "On oxides and fluorides with a U it was mostly too low, and came within a quarter of the measured ordering temperature for 7 of 9 in our first test but only 1 of 11 in a second, where it gave 0.1 to 2 times the measured one, and it was far too high for a ferromagnetic iodide."}, "notes": ["These values belong to the calculated collinear order, which may well not be the real one, and another order would have others.", "The couplings are from the energies of collinear orders, with the relaxed crystal held. 20 runs were made, in cells of up to 28 atoms. The k-meshes have 24 to 54 points.", "The model leaves out anisotropy, which can hold a collinear order against a small gain.", "The Curie–Weiss temperature is much rougher than an ordering temperature, and can have the wrong sign where couplings compete.", "A coupling's neighbours are the number of such pairs that an atom of its first site has, on average.", "With the same couplings, quantum spins S would have mean-field and Curie–Weiss temperatures (S + 1)/S times as large as these classical ones.", "With a U the couplings and magnons may still be too strong. Classical spins order too low, which can hide that in the temperature.", "The remaining notes are on the crystal's structure and ground state.", "In our tests on five chlorides and bromides, the gap in r²SCAN with a U was up to 1.5 eV too narrow. We have tested no fluoride, whose gap may be several eV too narrow.", "r²SCAN+U can choose the wrong magnetic order, or give one to a crystal that really has none."], "caution": "Some of these results are doubtful; see the notes after them.", "structure": {"cell": {"a": 4.033, "b": 6.655, "c": 8.089}, "sites": [["Mn", "2a", 0, 0, 0], ["In", "2c", 0.5, 0.5, 0], ["F", "2d", 0.5, 0, 0.5], ["F", "4h", 0, 0.3113, 0.5], ["F", "4i", 0, 0, 0.2436]], "relaxed_in": "r²SCAN+U (U = 1.7 eV on Mn)", "starting_structure": "a guess, made by putting other elements into a known structure and scaling its cell"}, "values": {"neel_temperature_K": null, "mean_field_temperature_K": 16, "curie_weiss_temperature_K": -20, "model_keeps_the_order": false, "magnon_bandwidth_meV": null, "mean_spins_with_what_they_induce_μB": {"Mn": 5.0}, "chief_couplings": [{"pair": "Mn–Mn", "distance_Å": 4.03, "neighbours": 2, "spins": "opposed", "J_meV": -2.09}, {"pair": "Mn–Mn", "distance_Å": 5.61, "neighbours": 8, "spins": "half opposed", "J_meV": -0.12}, {"pair": "Mn–Mn", "distance_Å": 6.66, "neighbours": 2, "spins": "opposed", "J_meV": -0.02}, {"pair": "Mn–Mn", "distance_Å": 7.78, "neighbours": 4, "spins": "parallel", "J_meV": 0.0}, {"pair": "Mn–Mn", "distance_Å": 8.0, "neighbours": 8, "spins": "half opposed", "J_meV": 0.0}, {"pair": "Mn–Mn", "distance_Å": 8.07, "neighbours": 2, "spins": "parallel", "J_meV": -0.01}, {"pair": "Mn–Mn", "distance_Å": 8.09, "neighbours": 2, "spins": "parallel", "J_meV": 0.0}]}, "ground_state": {"method": "r²SCAN+U", "program": "dft", "energy_above_hull_meV_per_atom": 82, "magnetic_order": "antiferromagnetic"}, "notes_on_the_results": {"notes": ["They are fitted to E = −Σ J e·e over pairs of unit vectors, so a positive J favours parallel spins. There are 7 couplings, out to 8.1 Å, which take in those of longer bonds. The fit misses the energies by 0.00 meV per spin, where those energies span 4.7 meV per spin.", "All of one atom's couplings add up to: Mn +4.18 meV. In such a sum each counts as positive where it favours this order. In the model, parallel spins lie 4.7 meV per spin above this order, with the structure held.", "Cooled in UppASD, the model ends in a spiral or canted state, 0.01 meV per spin below this order. That gain is 0.4% of the cooled state's energy. In that state the Mn–Mn pairs at 5.61 Å that are opposed in this order have a mean cosine of 0.00, and the Mn–Mn pairs at 5.61 Å that are parallel in this order have a mean cosine of 0.00.", "In a classical Monte Carlo (UppASD) the cooled state orders at 2.0 K, against 16 K in mean field. Since that state isn't the collinear order that was calculated, only the mean-field figure, which is nearly the same for both, is given as a value. In two directions or three the order has next to no stiffness against a slow twist, since its couplings are weak there, or cancel. The Monte Carlo's figure then rests on what little holds the order together, and on the shape of the sample that was simulated, so it isn't given as a value. Whether and where the real crystal orders would also depend on quantum fluctuations and on the anisotropy, which is left out.", "The remaining notes are on the crystal's structure and ground state.", "Another structure of this formula, one built by analogy in space group Cmcm, lies 9 meV per atom below the crystal."]}, "run_times": {"this_property": ["r²SCAN+U single point, 14 runs (spin-polarised): from 9 s (14 atoms, 48 k-points) to 23 s (28 atoms, 24 k-points) on 4 vCPUs (AMD EPYC), summing to 3.4 min.", "r²SCAN+U single point, 6 runs (28 atoms, spin-polarised): from 6 s (24 k-points) to 13 s (30 k-points) on 16 vCPUs (AMD EPYC), summing to 56 s.", "UppASD, classical Heisenberg Monte Carlo temperature scan with the model's ground state (2 spins and 28 couplings per cell, supercells of some thousands of spins): 33 s on 16 vCPUs (AMD EPYC).", "Together these used 37 vCPU-minutes."]}}